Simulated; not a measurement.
{"formula": "Cu2ZnGeTe4", "space_group": "I-42m", "property": "thermal expansion", "method": {"name": "the quasi-harmonic approximation to first order (Grüneisen's relation), by finite displacements in r²SCAN+rVV10", "program": "The DFT code for the forces and stresses, with our own scripts for the phonons and their sums", "known_error": "In our test of r²SCAN on 24 metals, mostly elements, the mean coefficient near 300 K was typically 10% from the measured one, and nine in ten were within 27%, while along an axis r²SCAN and PBEsol differed by up to 7 × 10⁻⁶/K in seven metals, and by 17 in a layered one."}, "notes": ["The phonons are frozen waves at 3 special wavevectors, in supercells of up to 32 atoms, with the crystal pulled and pushed by up to 0.8%.", "The modes and the stiffness are kept as at 0 K, so above 300 K a real crystal's coefficient usually rises further than these do.", "The full quasi-harmonic approximation, which lets the crystal soften as it swells, is no surer than the first order. Here the full approximation takes each frequency as a straight line in the strain. In our test on seven cubic crystals, a fifth to a third of its rise over the first-order value came from that simplification.", "The listed modes are at the volume of 0 K, and their Grüneisen parameters are for pressure from all sides. A single mode's is less sure than a group's, above all at a low frequency.", "In a metal the axes are much less sure than their mean.", "Left out are defects, melting and other changes of phase, and any anharmonicity beyond the modes' shift with strain.", "A mean coefficient is over the directions, and at one temperature unless a range is named. The bulk moduli are Reuss's bound. Those at 0 and 300 K are the static lattice's at those temperatures' volumes, so they have only the softening that comes from swelling. The modes are grouped by frequency, and their Grüneisen parameters are weighted by heat capacity. Those, the thermal pressures and any compliances are at the volume of 0 K with zero-point motion, and the mean coefficient is the thermal pressure over three times the modulus there.", "Wavevectors q are in the reciprocal axes of the conventional cell.", "The values leave out spin–orbit coupling.", "The remaining notes are on the crystal's structure and ground state.", "r²SCAN+rVV10 puts Cu's and Ag's filled d levels too high, so such a compound's gap is typically 0.6 to 1.1 eV too narrow, and can close."], "values": {"mean_linear_expansion_at_300_K_1e-6_per_K": 9.6, "expansion_by_axis_at_300_K_1e-6_per_K": {"a": 8.8, "b": 8.8, "c": 11.1}, "thermal_pressure_by_axis_at_300_K_MPa_per_K": {"a": 1.6, "b": 1.6, "c": 1.7}, "compliances_at_0_K_per_TPa": {"S11 + S12": 14.5, "S13": -8.49, "S33": 22.9}, "mean_linear_expansion_by_temperature_1e-6_per_K": {"100 K": 5.9, "200 K": 8.8, "300 K": 9.6, "400 K": 9.9, "500 K": 10.0, "700 K": 10.2, "1000 K": 10.3, "1300 K": 10.5}, "mean_linear_expansion_from_300_to_1000_K_1e-6_per_K": 10.1, "fully_quasi_harmonic_expansion_at_300_K_1e-6_per_K": 10.1, "electrons_part_of_expansion_1e-6_per_K": 0.1, "mean_gruneisen_parameter_at_300_K": 1.08, "mean_frequency_by_third_of_the_modes_cm-1": {"lowest": 57, "middle": 141, "highest": 193}, "gruneisen_parameter_by_third_of_the_modes": {"lowest": -0.4, "middle": 1.8, "highest": 1.9}, "part_of_mean_expansion_by_third_of_the_modes_1e-6_per_K": {"lowest": -1.1, "middle": 5.1, "highest": 5.4}, "thermal_pressure_at_300_K_MPa_per_K": 1.6, "zero_point_swelling_percent_of_volume": 0.4, "volume_at_300_K_Å3_per_atom": 27.02, "density_at_300_K_g_per_cm3": 5.96, "static_bulk_modulus_GPa": 57, "bulk_modulus_at_0_K_GPa": 56, "bulk_modulus_at_300_K_GPa": 55, "heat_capacity_at_constant_pressure_at_300_K_J_per_K_mol_atoms": 24.3, "specific_heat_at_300_K_J_per_g_K": 0.25, "calculated_wavevectors": [{"at": "q = (1/4, 1/4, 1/2)", "percent_of_zone": 50.0, "modes_as_cm-1_and_gruneisen_parameter": [[34, -0.8], [35, -0.6], [52, -1.1], [56, -0.9], [56, -0.9], [72, 0.1], [74, 0.1], [78, 0.2], [92, 1.3], [122, 1.5], [128, 1.5], [129, 1.5], [157, 2.2], [162, 2.1], [163, 2.1], [174, 2.27], [175, 2.12], [180, 2.16], [182, 2.32], [183, 2.22], [184, 2.25], [210, 1.38], [213, 1.37], [221, 1.35]]}, {"at": "q = (1/4, 1/4, 0)", "percent_of_zone": 25.0, "modes_as_cm-1_and_gruneisen_parameter": [[30, -0.4], [44, 0.4], [53, -1.2], [57, -0.6], [60, -0.4], [70, 0.1], [70, 1.3], [75, 0.2], [80, 0.1], [125, 1.3], [130, 1.4], [135, 1.6], [152, 2.1], [159, 2.2], [161, 2.1], [172, 2.27], [177, 2.1], [181, 2.09], [182, 2.33], [183, 2.27], [185, 2.24], [209, 1.4], [212, 1.39], [219, 1.36]]}, {"at": "q = (1/4, 1/4, 1)", "percent_of_zone": 25.0, "modes_as_cm-1_and_gruneisen_parameter": [[42, -1.2], [48, -0.8], [51, 0.0], [57, 0.1], [59, -0.6], [68, -0.3], [68, -0.2], [69, -0.3], [109, 1.4], [112, 1.3], [125, 1.5], [127, 1.6], [159, 2.1], [162, 2.0], [166, 2.1], [173, 2.13], [176, 2.24], [178, 2.2], [182, 2.31], [183, 2.2], [183, 2.28], [210, 1.37], [215, 1.35], [221, 1.33]]}]}, "measured": ["Measured: density 6.067 g/cm³ (stannite, 300 K, X-ray)."], "structure": {"cell": {"a": 5.994, "c": 11.917}, "sites": [["Cu", "4d", 0, 0.5, 0.25], ["Zn", "2a", 0, 0, 0], ["Ge", "2b", 0, 0, 0.5], ["Te", "8i", 0.2487, 0.2487, 0.3674]], "relaxed_in": "r²SCAN+rVV10", "starting_structure": "a calculated one from the Materials Project"}, "ground_state": {"method": "r²SCAN+rVV10", "program": "dft", "energy_above_hull_meV_per_atom": 14, "magnetic_order": "none"}, "notes_on_the_results": {"notes": ["As a check, a set that samples the zone more coarsely (3 special wavevectors, in supercells of up to 16 atoms) gives a mean coefficient of 9.4 × 10⁻⁶/K and a mean Grüneisen parameter of 1.06, both at 300 K. Along an axis the two sets' coefficients differ by up to 0.3 × 10⁻⁶/K. Both sets were chosen by the learned potentials PET-OMAD and PET-MAD, which give 9.6 and 8.9 × 10⁻⁶/K for the mean coefficient at 300 K, on structures that the potentials relaxed and DFT didn't.", "In the coarser set of wavevectors, the Grüneisen parameters of the groups of modes differ by up to 0.11, and their mean frequencies by up to 1%.", "Modes with a negative Grüneisen parameter cancel 12% of what the rest adds to the mean coefficient. In the coarser set that share is 14%.", "In DFT the crystal has no imaginary mode at the wavevectors that were calculated for these numbers, near the volume that zero-point motion gives it. The electrons are smeared by 0.25 eV, which can hide an instability that comes from states near the Fermi level. The crystal is stable throughout the zone in the learned potentials PET-OMAD, PET-MAD and PET-OMat, on structures that the potentials relaxed and DFT didn't.", "A separate calculation of its harmonic spectrum, by frozen waves, found no imaginary mode at its own wavevectors."]}, "run_times": {"this_property": ["The learned potential PET-OMAD, relaxation, and quasi-harmonic phonons in supercells (8-atom unit cell): 2.1 min on 4 vCPUs (AMD EPYC).", "The learned potential PET-MAD, relaxation, and quasi-harmonic phonons in supercells (8-atom unit cell): 3.0 min on 4 vCPUs (AMD EPYC).", "The learned potential PET-OMat, relaxation, and quasi-harmonic phonons in supercells (8-atom unit cell): 2.4 min on 4 vCPUs (AMD EPYC).", "r²SCAN+rVV10 single point, 14 runs (8 atoms, 432 k-points): 19 to 80 s each on 4 vCPUs, summing to 9.9 min.", "r²SCAN+rVV10 single point, 208 runs: from 12 s (16 atoms, 64 k-points) to 2.2 min (32 atoms, 36 k-points) on 16 vCPUs, summing to 2.4 h.", "Together these used 40 vCPU-hours."]}}